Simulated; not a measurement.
{"step": "SiBr2* → SiBr* + Br*", "face": "NbSi₂(10-12)", "about": "Part of a network of reactions for the thermal atomic layer deposition of NbSi2 on itself. The slab was cut from the crystal at rev-vdW-DF2's lattice (a = 4.810, c = 6.607 Å), and is 7.6 Å thick, with its lowest 52% of atoms held and Si outermost. In rev-vdW-DF2 it had the lowest surface energy, by only 1 to 3%, of 24 endings of 6 low-index faces that aren't polar, each in its smallest cell, at chemical potentials midway between those of the film's equilibria with its two neighbouring solids. In rev-vdW-DF2's tests of this slab with Cl, CO and an adatom, a finer k-mesh than the energies' moved an energy of adsorption by up to 0.006 eV (0.5%), a wider cell (where the site was the same) by 0.01 eV (1.0%), and more held layers by 0.03 eV (2.5%), where the percentages are of those energies' mean size.", "method": "Plane-wave PAW DFT in our DFT code. rev-vdW-DF2 made the structures and vibrations, from starts that learned potentials proposed, and r²SCAN+rVV10, optB88-vdW and RPBE are single points on those structures. optB88-vdW is close kin to rev-vdW-DF2, so their agreement shows little, and RPBE has no dispersion, so it binds large fragments too weakly. A star marks what is adsorbed. Each fragment is alone in its cell on a clean face, where a film that grows is crowded and rough. Energies are electronic, with no zero-point energy unless they say so. The slab is Nb27Si60, with its lowest 45 atoms held, in a cell of 1.53 nm² by 25 Å, with a dipole correction. Its k-mesh is 2×2 shifted for structures and 3×3 shifted for energies, which are extrapolated from a Gaussian smearing of 0.2 eV. Each energy had a search for lower electronic states. rev-vdW-DF2's also tested for a magnet, and the other methods have spin only where it found one. Wavenumbers are with the slab held still, so by the reduced mass the stretch of a bond to one of its atoms is too low, by up to about half where that atom is much the lighter. Reactants and products are each at their lowest found, and apart, from runs that aren't among those timed here. Free molecules and solids were relaxed in rev-vdW-DF2 too, in cells and meshes of their own, and each method has one cutoff for them and the slab. Atoms count as bonded within 1.22 times the sum of their covalent radii plus 0.1 Å, and hollows of different stacking aren't told apart.", "search": "The learned potential PET-MAD began 18 scans and 40 guesses with the bonds half made, and refined the lowest, which it also tried at 24 other places. Another learned potential climbed from 32 copies of the lowest tops. DFT tried 2 of the lowest paths, and a lower one may exist. Moves between sites and conformers are taken to be faster than the step. One calculator jumped between all these structures, which is the likely cause of any warning on its trajectory's energy.", "known_errors": ["Against 15 barriers of small molecules on Ru, Rh, Ir and NiAl, derived from measurements (three are those of functionals that match molecular beams, one of them RPBE), the mean absolute error was 0.41 eV (46% of the mean size) in rev-vdW-DF2, 0.50 (55%) in r²SCAN+rVV10, 0.35 (39%) in optB88-vdW and 0.16 (18%) in RPBE. On average rev-vdW-DF2 put the 7 from the gas 0.56 eV (77%) too low, the 5 splittings on the surface 0.29 eV (31%) too low and the 3 recombinations 0.28 eV (22%) too high. In rev-vdW-DF2, 29 differences between them of over 0.2 eV (0.87 on average) were 58% off, and 86% had the right sign. So rev-vdW-DF2 missed our pass mark (0.2 eV and 25%, with differences under 50% off and 85% right in sign). RPBE met it. Trends between faces are barely tested. No measured case had a halogen, a precursor or a large ligand, or was on Mo or a silicide.", "A random 162 steps were searched again on PET-MAD alone, about three times as hard and from another seed. In rev-vdW-DF2 its top was over 0.1 eV lower (about 14% of a typical barrier) in 24, and that much higher in 11. Only 10 of the lower ones were converged saddles that lead to the products, and those were at most 0.5 eV lower.", "As a test of the program alone, VASP made r²SCAN+rVV10 single points on the same structures for 1099 steps of smaller fragments without spin. Its barriers differed from our DFT code's by a mean 0.004 eV (0.6% of their mean size), and by at most 0.03."], "outcome": "The top is a saddle that was converged on DFT's forces, with a negative curvature along its mode. DFT relaxations from its two sides gave the structures before and after it. Those could stop at 0.05 eV/Å, so either may be a shelf and no true minimum.", "top_above_the_reactants_eV": {"rev-vdW-DF2": 0.06, "r²SCAN+rVV10": 0.1, "optB88-vdW": 0.07, "RPBE": 0.12, "range": "0.06 eV, of values near zero (0.04 eV without RPBE)"}, "top_above_the_free_molecule_eV": {"rev-vdW-DF2": -2.05, "r²SCAN+rVV10": -2.28, "optB88-vdW": -1.96, "RPBE": -1.16, "range": "1.12 eV, 60% of their mean size (0.32 eV without RPBE)", "signs": "agree"}, "reaction_energy_eV": {"rev-vdW-DF2": -0.99, "r²SCAN+rVV10": -1.1, "optB88-vdW": -0.92, "RPBE": -0.93, "range": "0.18 eV, 18% of their mean size (0.18 eV without RPBE)", "signs": "agree"}, "rates": {"about": "By transition-state theory, at kT/h over the highest in free energy of the top and the two sides, with no tunnelling, diffusion or count of equivalent paths. Where two fragments meet, a constant is per site, and is to be multiplied by both coverages. The adsorbate's atoms vibrate harmonically on a rigid slab, with imaginary modes and those under 50 cm⁻¹ raised to that, which understates the entropy of what is loosely bound.", "°C": [200, 300, 400], "forward": {"rev-vdW-DF2_zero_point_change_to_the_top_eV": -0.01, "rev-vdW-DF2_prefactor_over_the_top_at_300_°C_per_s": "2.1e+12", "log10_rate_constant_per_s": {"rev-vdW-DF2": [11.8, 11.9, 12.0], "r²SCAN+rVV10": [11.4, 11.6, 11.7], "optB88-vdW": [11.7, 11.8, 11.9], "RPBE": [11.1, 11.3, 11.5], "range": [0.7, 0.6, 0.5], "range_without_RPBE": [0.4, 0.3, 0.3]}}, "backward": {"rev-vdW-DF2_zero_point_change_to_the_top_eV": -0.01, "rev-vdW-DF2_prefactor_over_the_top_at_300_°C_per_s": "4.1e+12", "log10_rate_constant_per_s": {"rev-vdW-DF2": [1.6, 3.5, 4.9], "r²SCAN+rVV10": [0.0, 2.2, 3.8], "optB88-vdW": [2.2, 4.1, 5.4], "RPBE": [1.5, 3.4, 4.8], "range": [2.2, 1.9, 1.6], "range_without_RPBE": [2.2, 1.9, 1.6]}}, "from_the_gas": {"about": "Of an ideal gas that is trapped at every collision, and then either leaves or takes this step, on 15 sites a nm².", "collisions_per_site_and_s_at_10_Pa": [5900.0, 5400.0, 4900.0], "log10_chance_per_collision": {"rev-vdW-DF2": [0.0, 0.0, 0.0], "r²SCAN+rVV10": [0.0, 0.0, 0.0], "optB88-vdW": [0.0, 0.0, 0.0], "RPBE": [0.0, 0.0, 0.0], "range": [0.0, 0.0, 0.0], "range_without_RPBE": [0.0, 0.0, 0.0]}}}, "in_rev-vdW-DF2": {"apart": {"SiBr2*": "Si to 1 Nb and 1 Si; Br to 1 Nb", "Br*": "Br to 1 Nb and 1 Si", "SiBr*": "Si to 2 Nb and 2 Si"}, "along_the_path": {"before": {"eV_against_the_top_on_the_structures_mesh": -0.01, "parting_Si2–Br3_Å": 2.42, "bonded": "Si to 1 Nb and 1 Si; Br to 1 Nb"}, "top": {"eV_against_the_top_on_the_structures_mesh": 0.0, "parting_Si2–Br3_Å": 2.57, "bonded": "Si to 1 Nb and 1 Si; Br to 1 Nb and 1 Si"}, "after": {"eV_against_the_top_on_the_structures_mesh": -0.93, "parting_Si2–Br3_Å": 4.68, "bonded": "Si to 2 Nb and 3 Si; Br to 1 Nb and 1 Si"}}, "at_the_top": {"bonds_to_the_slab_Å": {"Si2–Si(s)": [2.38], "Si2–Nb(s)": [2.53], "Br3–Si(s)": [2.79], "Br3–Nb(s)": [2.85]}, "own_bonds_Å": {"Br1–Si2": 2.24, "Si2–Br3": 2.57}, "bader_charge_e": -0.4, "bader_charges_e": {"Br1": -0.62, "Si2": 0.72, "Br3": -0.5}, "work_function_eV": {"clean": 4.98, "with_it": 4.91}, "d_band_centre_of_the_bonded_atoms_when_clean_eV": 0.62, "largest_move_of_a_slab_atom_Å": 0.23, "wavenumbers_cm-1": "37i 33 37 81 86 122 189 198 453", "structure_Å": "Br1 0.00 0.00 3.09; Si2 0.58 -0.91 1.13; Br3 1.58 -3.16 1.90; Nb(s) 1.41 -0.43 -1.21; Si(s) -1.17 -1.58 -0.32; Nb(s) 2.75 -3.32 -0.69; Si(s) 0.42 -4.63 -0.17"}}, "notes": ["No barrier was sought between the gas and its adsorbed state."], "run_times": ["a search for a fragment's poses with the learned potential PET-MAD (90 atoms): 368 s on 16 vCPUs (AMD EPYC).", "a search for a step's saddles with the learned potential PET-MAD (90 atoms): 545 s on 16 vCPUs (AMD EPYC).", "rev-vdW-DF2 search for a saddle and its ends in our DFT code, with the learned potential PET-MAD choosing the steps (90 atoms): 541 s on 16 vCPUs (AMD EPYC).", "rev-vdW-DF2 relaxation of a slab in our DFT code (87 atoms): 33 s on 16 vCPUs (AMD EPYC).", "rev-vdW-DF2 single point on a slab in our DFT code, with a search for lower electronic states, 3 runs (87 to 90 atoms): 16 to 175 s each on 16 vCPUs (AMD EPYC).", "r²SCAN+rVV10 single point on a slab in our DFT code, with a search for lower electronic states, 2 runs (87 to 90 atoms): 89 to 126 s each on 16 vCPUs (AMD EPYC).", "optB88-vdW single point on a slab in our DFT code, with a search for lower electronic states, 2 runs (87 to 90 atoms): 35 to 48 s each on 16 vCPUs (AMD EPYC).", "RPBE single point on a slab in our DFT code, with a search for lower electronic states, 2 runs (87 to 90 atoms): 24 to 35 s each on 16 vCPUs (AMD EPYC).", "searches for saddles and their ends with a learned potential, and not DFT (90 atoms): 15 s on one shared H100.", "rev-vdW-DF2 force constants of an adsorbate by finite differences in our DFT code (90 atoms): 456 s on 16 vCPUs (AMD EPYC)."]}